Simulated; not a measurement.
{"formula": "LiSrAlF6", "space_group": "P-31c", "property": "relaxed structure and ground state", "method": {"name": "r²SCAN", "program": "dft", "in_general": "The crystal is relaxed with density functional theory in a plane-wave PAW code, using r²SCAN, a meta-GGA functional, with spin. DFT starts from a learned potential's guess (PET-MAD or PET-OMat) where that lies near the starting structure, and from the starting structure too where the guess goes far. A few collinear magnetic orders are tried wherever a moment survives, and the relaxation keeps the starting symmetry unless such an order lowers it. All this is at 0 K, for perfectly ordered crystals, without zero-point energy, spin–orbit coupling, a Hubbard U or long-range dispersion forces."}, "structure": {"cell": {"a": 5.06, "c": 10.295}, "sites": [["Li", "2c", "1/3", "2/3", 0.25], ["Sr", "2b", 0, 0, 0], ["Al", "2d", "2/3", "1/3", 0.25], ["F", "12i", 0.029, 0.3862, 0.6491]], "relaxed_in": "r²SCAN", "starting_structure": "a calculated one from the Materials Project", "before_relaxation": {"space_group": "P-31c", "cell": {"a": 5.04, "c": 10.247}, "sites": [["Li", "2c", "1/3", "2/3", 0.25], ["Sr", "2b", 0, 0, 0], ["Al", "2d", "2/3", "1/3", 0.25], ["F", "12i", 0.0279, 0.3861, 0.649]]}}, "values": {"volume_Å3_per_atom": 12.68, "density_g_per_cm3": 3.43, "formation_energy_eV_per_atom": -3.867, "cohesive_energy_eV_per_atom": 5.23, "band_gap_eV": 8.35, "least_direct_gap_eV": 8.38, "magnetic_order": "none"}, "notes_on_the_results": {"notes": ["Relaxed LiSrAlF₆: space group P-31c, 18 atoms in the primitive cell, 12.68 Å³ per atom, 3.43 g/cm³", "Neighbours: Li has 6 F at 2.01 Å [LiF₆ octahedron, angles 75 to 96°]. Sr has 6 F at 2.43 Å [SrF₆ octahedron, angles 84 to 96°]. Al has 6 F at 1.81 Å [AlF₆ octahedron, angles 85 to 94°]. F has 1 Al at 1.81 Å, 1 Li at 2.01 Å and 1 Sr at 2.43 Å. The shortest Li–Al distance is 2.92 Å, Li–Sr 3.89 Å and Sr–Al 3.89 Å.", "Formation energy: −3.867 eV per atom, from bcc Li (space group Im-3m), fcc Sr (space group Fm-3m, ferromagnetic in r²SCAN, unlike the real metal; the moments lower it by about 8 meV per atom), fcc Al (space group Fm-3m) and F₂ molecules.", "Magnetism: no moments survive from a start with parallel spins.", "Band gap (r²SCAN): 8.35 eV, indirect, from a point near k = (0.21, 0.21, 0.33) to Γ. The least direct gap is 8.38 eV, at Γ. Here k is in the reciprocal axes of the conventional cell."]}, "run_times": {"this_calculation": ["r²SCAN single point, 2 runs (18 atoms): 25 s (48 k-points, spin-polarised) and 39 s (256 k-points) on 4 vCPUs (Intel Xeon).", "r²SCAN relaxation (18 atoms, 48 k-points, 5 steps): 27 s on 4 vCPUs (Intel Xeon).", "r²SCAN single point with band energies, 3 runs (18 atoms, 48 k-points): from 14 s (bands at 24 k-points) to 20 s (bands at 35 k-points) on 4 vCPUs (Intel Xeon), summing to 52 s.", "Together these used 9.5 vCPU-minutes."]}}